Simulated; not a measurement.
{"series": "Loss of CO from MCl(CO) as a neutral molecule, in the gas", "what_changes": "the central atom, M", "about": "These values are gathered from the members' own records, and the series may have further members that aren't given here. A pair of members is compared in the methods that have both. The methods disagree on it if two put it in opposite orders, each by more than any stated margin, and it's otherwise too close to tell if one is within that margin. Signs are counted likewise. A percentage is null where the mean size is within the margin. Agreement between methods doesn't show that they're right.", "quantities": [{"quantity": "the reaction's enthalpy at 298 K, in kJ/mol", "methods_and_checks": ["Single points, in Gaussian bases, on PBE0-D3(BJ) structures, with shared vibrational and spin–orbit terms. CCSD(T) is in a triple-zeta basis, with MP2's correction to quadruple zeta. A member may never have been made. The check that follows covers only the members that are marked as within it. On 25 measured binding enthalpies of neutral ligands (mostly CO on transition metals, and amines and ethers on group 13), ωB97M-V is off by a mean of 13 kJ/mol (12%), and misses the marks that were set beforehand."], "members": [{"member": "CuCl(CO)", "note": "It's within the check. ωB97M-V's reaction energy is 27 kJ/mol below CCSD(T)'s 186 (both electronic), so the main value is unsure.", "ωB97M-V": 153.2, "PBE0-D3(BJ)": 175.8, "r²SCAN-D4": 220.1, "ωB97M(2)": 195.9, "CCSD(T)": 180.2}, {"member": "AgCl(CO)", "ωB97M-V": 93.4, "PBE0-D3(BJ)": 114.4, "r²SCAN-D4": 136.5, "ωB97M(2)": 110.0, "CCSD(T)": 107.5}, {"member": "AuCl(CO)", "note": "It's within the check.", "ωB97M-V": 200.0, "PBE0-D3(BJ)": 231.6, "r²SCAN-D4": 257.6, "ωB97M(2)": 217.9, "CCSD(T)": 212.6}], "agreement": {"margin": 4.0, "all methods": {"on_each_member's_sign": {"agree": 3, "disagree": 0}, "on_each_pair's_order": {"agree": 3, "disagree": 0}}, "PBE0-D3(BJ) against ωB97M-V": {"on_each_member's_sign": {"agree": 3, "disagree": 0}, "on_each_pair's_order": {"agree": 3, "disagree": 0}, "mean_difference": 25.1, "mean_absolute_difference_as_percent_of_the_mean_size": 16.8, "mean_absolute_difference_in_changes_between_members_as_percent_of_their_mean_size": 9.9}, "r²SCAN-D4 against ωB97M-V": {"on_each_member's_sign": {"agree": 3, "disagree": 0}, "on_each_pair's_order": {"agree": 3, "disagree": 0}, "mean_difference": 55.9, "mean_absolute_difference_as_percent_of_the_mean_size": 37.5, "mean_absolute_difference_in_changes_between_members_as_percent_of_their_mean_size": 22.3}, "ωB97M(2) against ωB97M-V": {"on_each_member's_sign": {"agree": 3, "disagree": 0}, "on_each_pair's_order": {"agree": 3, "disagree": 0}, "mean_difference": 25.7, "mean_absolute_difference_as_percent_of_the_mean_size": 17.3, "mean_absolute_difference_in_changes_between_members_as_percent_of_their_mean_size": 24.5}, "CCSD(T) against ωB97M-V": {"on_each_member's_sign": {"agree": 3, "disagree": 0}, "on_each_pair's_order": {"agree": 3, "disagree": 0}, "mean_difference": 17.9, "mean_absolute_difference_as_percent_of_the_mean_size": 12.0, "mean_absolute_difference_in_changes_between_members_as_percent_of_their_mean_size": 13.5}}}, {"quantity": "the length of the bond that breaks, in Å", "methods_and_checks": ["Relaxed in PBE0-D3(BJ), in the DFT code. On 33 measured gas-phase bond lengths, PBE0-D3(BJ) is off by a mean of 0.009 Å (0.5%), and passes the marks that were set beforehand."], "members": [{"member": "CuCl(CO)", "PBE0-D3(BJ)": 1.782}, {"member": "AgCl(CO)", "PBE0-D3(BJ)": 1.989}, {"member": "AuCl(CO)", "PBE0-D3(BJ)": 1.876}]}]}